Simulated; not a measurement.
{"formula": "AcMgPbI", "space_group": "R-3m", "property": "relaxed structure and formation energy", "method": {"name": "r²SCAN+rVV10", "program": "dft", "known_error": "On layered crystals in our tests, it missed measured formation enthalpies by 0.08 eV per atom and volumes by 1.9% on average."}, "notes": ["A learned potential took the relaxation's first steps, and DFT finished it. No distortion of lower symmetry was looked for, except any that an order of spins or orbitals brings, so the crystal may be unstable against one.", "The values with spin–orbit coupling rest on a further run, with no atom moved. All the others leave it out.", "The hull is built from a list of measured and predicted phases of these elements, in the same method. Most of those were relaxed by a learned potential and then loosely by DFT, which in a few left the potential's cell as it was.", "Without spin–orbit coupling, which lowers free atoms of Tl, Pb, Bi and Po, the cohesive energy is too high.", "Our list of phases has no other structure of this formula, so none was compared.", "Actinium has no stable isotope, so this crystal is radioactive.", "Without spin–orbit coupling, the gap in r²SCAN+rVV10 of a compound of Pb, Bi or Po can be far wider than the real one, as it is in PbTe and Bi₂Te₃.", "With spin–orbit coupling a gap in r²SCAN+rVV10 is usually too narrow, so it needn't be nearer the real one than the gap without."], "values": {"formation_energy_eV_per_atom": -0.951, "energy_above_hull_meV_per_atom": 24, "cohesive_energy_eV_per_atom": 3.5, "band_gap_eV": 0.79, "gap_is_direct": false, "least_direct_gap_eV": 1.1, "density_g_per_cm3": 6.49, "volume_Å3_per_atom": 37.45, "magnetic_order": "none", "formation_energy_with_spin_orbit_eV_per_atom": -0.961, "band_gap_with_spin_orbit_eV": 0.48, "least_direct_gap_with_spin_orbit_eV": 1.0, "dimensions_of_bonding": 2, "is_polar": false, "nearest_neighbours_Å": {"Mg–Pb": 2.95, "Ac–Pb": 3.32, "Ac–I": 3.45}, "neighbours": {"Ac": "3 Pb at 3.32 Å and 3 I at 3.45 Å", "Mg": "4 Pb (3 at 2.95 and 1 at 2.96 Å) and 3 Mg at 3.42 Å", "Pb": "4 Mg (3 at 2.95 and 1 at 2.96 Å) and 3 Ac at 3.32 Å", "I": "3 Ac at 3.45 Å [IAc₃ trigonal pyramid]"}, "shortest_distances_of_other_pairs_Å": {"Ac–Mg": 3.93}, "lowest_mixture_of_other_formulas": [{"formula": "Ac4Mg5Pb6", "space_group": "Cmc2_1", "share_of_atoms": 0.625, "formation_energy_eV_per_atom": -0.576, "structure_is_from": "Alexandria"}, {"formula": "AcI3", "space_group": "P6_3/m", "share_of_atoms": 0.333, "formation_energy_eV_per_atom": -1.845, "structure_is_by_analogy": true}, {"formula": "Mg", "share_of_atoms": 0.042}], "energy_above_that_mixture_meV_per_atom": 24}, "structure": {"cell": {"a": 4.828, "c": 44.519}, "sites": [["Ac", "6c", 0, 0, 0.0845], ["Mg", "6c", 0, 0, 0.311], ["Pb", "6c", 0, 0, 0.3775], ["I", "6c", 0, 0, 0.2032]], "relaxed_in": "r²SCAN+rVV10", "before_relaxation": {"source": "a calculated one from the Alexandria database", "space_group": "R-3m", "cell": {"a": 4.875, "c": 46.139}, "sites": [["Ac", "6c", 0, 0, 0.0821], ["Mg", "6c", 0, 0, 0.3113], ["Pb", "6c", 0, 0, 0.3764], ["I", "6c", 0, 0, 0.2075]]}}, "notes_on_the_results": {"notes": ["Through its 3 I, Ac shares corners with 6 Ac (Ac–I–Ac 89°). That count leaves out Mg and Pb.", "The strongest bonds, judged by their lengths, form layers, and the shortest contact between those is I–I at 4.28 Å.", "The formation energy is relative to fcc Ac, hcp Mg, fcc Pb and solid I₂.", "No moments survive from a start with parallel spins.", "The band gap is indirect, from Γ to the zone-boundary point k = (0.5, 0, 0.5). The least direct gap lies at the zone-boundary point k = (0.5, 0, 0.5). Here k is in the reciprocal axes of the conventional cell."]}, "run_times": {"relaxation_and_ground_state": ["The learned potential PET-MAD, first guess at the structure, which DFT may not use (8 atoms): 11 s on 4 vCPUs (AMD EPYC).", "r²SCAN+rVV10 single point, 3 runs (8 atoms): from 27 s (49 k-points) to 50 s (49 k-points, spin-polarised) on 4 vCPUs (Intel Xeon), summing to 1.9 min.", "r²SCAN+rVV10 relaxation, 2 runs (8 atoms): 16 s (128 k-points, 2 steps) and 43 s (100 k-points, 9 steps) on 16 vCPUs (AMD EPYC).", "r²SCAN+rVV10 single point with band energies (8 atoms, 100 k-points, bands at 59 k-points): 23 s on 16 vCPUs (Intel Xeon).", "r²SCAN+rVV10 single point with band energies (8 atoms, 100 k-points, bands at 20 k-points): 45 s on 4 vCPUs (Intel Xeon).", "r²SCAN+rVV10+SOC single point with band energies, 2 runs (8 atoms, 49 k-points): 32 s (bands at 8 k-points) and 93 s (with a search for the band edges over many further k-points) on 16 vCPUs (AMD EPYC).", "Together these used 66 vCPU-minutes."]}}